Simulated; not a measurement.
{"formula": "Sc2Si2O7", "space_group": "C2/m", "property": "Seebeck coefficient against doping and temperature", "of": {"carriers": "holes"}, "method": {"name": "Boltzmann equation at a constant relaxation time, on r²SCAN's bands with spin–orbit coupling", "program": "The DFT code and BoltzTraP2 26.3.1", "known_error": "In our only tests with gaps over 1 eV in r²SCAN, on three oxides and TiCoSb, whose gaps reach 2.2 eV, it fell short of all 14 measured coefficients, typically by a third."}, "notes": ["BoltzTraP2 interpolated the bands from 205 k-points that symmetry leaves distinct, and misses further points near the edges by about 1 meV.", "Each mass is that of one parabolic band with as many holes and the same conductivity or Seebeck coefficient.", "The values without an axis are for grains of all orientations side by side. In so low a symmetry the axes are the conductivity's principal ones, which are found anew at each doping and temperature.", "While one sign of carrier conducts, the coefficient depends on how the relaxation time changes with energy, and not on its length. The second set of values has scattering in proportion to the density of states, which in doped crystals missed measurements by more, nearly always falling short, and sometimes had the wrong sign.", "Doping only moves the Fermi level in the static crystal's bands, which is crude at 10²¹ per cm³. Phonon drag and polarons are left out, and whether the crystal can be so doped or so heated isn't calculated.", "The remaining notes are on the crystal's structure and ground state.", "The gap in r²SCAN is typically 20 to 30% too narrow, by our tests."], "caution": "Some of these results are doubtful; see the notes after them.", "structure": {"cell": {"a": 6.514, "b": 8.499, "c": 4.688, "beta": 102.8}, "sites": [["Sc", "4g", 0, 0.3097, 0], ["Si", "4i", 0.224, 0, 0.408], ["O", "2c", 0, 0, 0.5], ["O", "4i", 0.3939, 0, 0.7205], ["O", "8j", 0.236, 0.1576, 0.2132]], "relaxed_in": "r²SCAN", "starting_structure": "a measured one from the Crystallography Open Database"}, "values": {"net_doping_per_cm3": [1e+18, 1e+19, 1e+20, 1e+21], "seebeck_coefficient_microvolt_per_K": {"300 K": [710, 512, 316, 149], "600 K": [814, 616, 418, 228], "900 K": [858, 660, 462, 266]}, "seebeck_coefficient_with_scattering_by_density_of_states_microvolt_per_K": {"300 K": [642, 443, 247, 68], "600 K": [748, 550, 353, 169], "900 K": [817, 619, 422, 232]}, "seebeck_coefficient_by_axis_microvolt_per_K": {"best conducting": {"300 K": [696, 498, 303, 140], "600 K": [800, 602, 404, 214], "900 K": [839, 641, 442, 245]}, "second": {"300 K": [737, 539, 343, 171], "600 K": [845, 647, 449, 258], "900 K": [891, 693, 494, 298]}, "third": {"300 K": [738, 540, 343, 156], "600 K": [827, 628, 431, 239], "900 K": [872, 674, 476, 280]}}, "conductivity_over_relaxation_time_1e18_per_ohm_m_s": {"300 K": [0.0072, 0.072, 0.71, 6.1], "600 K": [0.0049, 0.049, 0.48, 4.5], "900 K": [0.0038, 0.038, 0.38, 3.6]}, "conductivity_over_relaxation_time_by_axis_1e18_per_ohm_m_s": {"best conducting": {"300 K": [0.015, 0.14, 1.4, 12], "600 K": [0.0089, 0.089, 0.88, 8.0], "900 K": [0.0064, 0.064, 0.63, 5.9]}, "second": {"300 K": [0.0035, 0.035, 0.35, 3.4], "600 K": [0.003, 0.03, 0.3, 2.9], "900 K": [0.0027, 0.027, 0.27, 2.7]}, "third": {"300 K": [0.0035, 0.035, 0.35, 3.2], "600 K": [0.0027, 0.027, 0.27, 2.5], "900 K": [0.0023, 0.023, 0.23, 2.2]}}, "fermi_level_below_the_valence_band_top_eV": {"300 K": [-0.15, -0.09, -0.03, 0.05], "600 K": [-0.37, -0.25, -0.13, -0.01], "900 K": [-0.61, -0.44, -0.26, -0.07]}, "conductivity_mass_in_electron_masses": {"300 K": [3.9, 3.9, 4.0, 4.6], "600 K": [5.8, 5.8, 5.8, 6.3], "900 K": [7.4, 7.4, 7.5, 7.8]}, "seebeck_mass_in_electron_masses": {"300 K": [5.3, 5.3, 5.4, 6.0], "600 K": [6.0, 6.0, 6.0, 6.1], "900 K": [5.6, 5.6, 5.6, 5.5]}, "highest_power_factor_over_relaxation_time_1e10_W_per_m_K2_s": {"300 K": 13, "600 K": 23, "900 K": 25}, "doping_at_that_power_factor_per_cm3": {"300 K": 1e+21, "600 K": 1e+21, "900 K": 1e+21}, "seebeck_coefficient_at_that_power_factor_microvolt_per_K": {"300 K": 149, "600 K": 228, "900 K": 266}, "gap_of_these_bands_eV": 4.95}, "ground_state": {"method": "r²SCAN", "program": "dft", "energy_above_hull_meV_per_atom": 0, "magnetic_order": "none"}, "notes_on_the_results": {"notes": ["The bands have a gap of 4.95 eV, against a gap of 4.95 eV without spin–orbit coupling.", "Within 0.3 eV of their top, the valence bands have maxima at Γ (one valley), at the zone-boundary point k = (0, 0, 0.5) (one valley, 0.07 eV lower), at the zone-boundary point k = (0, 0, 0.5) (one valley, 0.11 eV lower) and at the zone-boundary point k = (0.5, 0.5, −0.5) (2 valleys, 0.13 eV lower). Here k is in the reciprocal axes of the conventional cell. Valleys with a barrier of under 15 meV between them count as one.", "The highest power factor is sought among the dopings of 10¹⁷ to 10²¹ per cm³ that give the coefficient the carriers' own sign, and leave the Fermi level within 0.5 eV of the gap. At 300, 600 and 900 K it is still rising at one of those limits."]}, "run_times": {"this_property": ["r²SCAN+SOC single point with band energies, 2 runs (11 atoms, 80 k-points): 20 s (bands at 97 k-points) and 44 s (bands at 148 k-points) on 16 vCPUs.", "BoltzTraP2, band interpolation and Boltzmann transport (11 atoms, 13 bands, 205 irreducible k-points): 8 s on 4 vCPUs (AMD EPYC).", "BoltzTraP2, band interpolation and search for valleys (11 atoms, 13 bands, 205 irreducible k-points): 2 s on 4 vCPUs (AMD EPYC).", "Together these used 18 vCPU-minutes."]}}